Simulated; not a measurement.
{"formula": "Mg2Pd5Bi", "space_group": "I4/mmm", "property": "Bader charges", "method": {"name": "r²SCAN, with Bader's analysis of the density", "program": "our DFT code", "known_error": "In our tests on over 100 crystals, our DFT code's and VASP's mean charges of an element differed by 0.01 e in the median, and by about 0.3 e at most, in perchlorates, where our DFT code's match a calculation with all the electrons."}, "notes": ["Sites are numbered by element in the order of the structure's list, and are given only where an element's atoms differ by 0.05 e or more.", "A Bader charge is not an oxidation state: in a salt it's usually smaller, and in an alloy it also counts how the atoms share the space.", "Our own script averages the atoms' charges, and gives any maximum of the density on a bond between two like atoms of a non-metal or metalloid to those atoms.", "Electrons between the atoms, as in an electride, count as an atom's unless the density has a maximum there.", "The values leave out spin–orbit coupling."], "values": {"mean_charges_e": {"Mg": 1.58, "Pd": -0.75, "Bi": 0.59}, "charges_of_unlike_sites_e": {"Pd1": -0.25, "Pd2": -0.87}, "mean_basin_volumes_Å3": {"Mg": 5.4, "Pd": 20.2, "Bi": 19.6}}, "structure": {"cell": {"a": 4.157, "c": 15.221}, "sites": [["Mg", "4e", 0, 0, 0.2474], ["Pd", "2a", 0, 0, 0], ["Pd", "8g", 0, 0.5, 0.1349], ["Bi", "2b", 0, 0, 0.5]], "relaxed_in": "r²SCAN", "starting_structure": "a calculated one from the Alexandria database"}, "ground_state": {"method": "r²SCAN", "program": "our DFT code", "energy_above_hull_meV_per_atom": 56, "magnetic_order": "none"}, "notes_on_the_results": {"notes": ["The remaining notes are on the crystal's structure and ground state.", "The crystal lies 56 meV per atom above another structure of this formula, one built by analogy with a form of Mg₂Pd₅Sb, in space group Pbam."]}, "run_times": {"this_property": ["Our DFT code, r²SCAN single point with Bader charges (8 atoms, 800 k-points): 22 s on 4 vCPUs (Intel Xeon)."]}}